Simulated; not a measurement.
{"material": "amorphous As₁₀Se₆₀S₃₀", "nominal_atomic_percent": {"As": 10.0, "S": 30.0, "Se": 60.0}, "how_its_cells_were_made": "A learned potential (a NEP) cooled 6 melts of about 100 atoms (starting temperature 1200 K) at 0.7 K/ps, under 0.3 GPa, and another, PET-MAD, annealed them. VASP, in r²SCAN+rVV10 without spin, then relaxed each glass's atoms and volume at 0 K. The melts were cooled under a load, which was chosen to bring six trial glasses near their measured densities. So fast a quench leaves more disorder than a real glass has, and the composition may really crystallise or unmix.", "cells": 6, "density": {"method": "The volume that VASP's r²SCAN+rVV10 gave after the learned potential's quench.", "known_error": "It was about 4% under the measured density in 32 chalcogenide glasses and films.", "g_per_cm3": 3.61}, "thermal_conductivity": {"method": "Calculated by the harmonic theory of Allen and Feldman, in r²SCAN+rVV10 without spin, by our plane-wave PAW DFT code. That relaxed each cell's atoms again at its volume, to 0.003 eV/Å, and found its force constants by perturbation theory, at 300 eV and Γ. They were interpolated to 4×4×4 wavevectors, with the long-ranged forces of the Born charges. A mode's diffusivity sums its couplings to the others by the heat flux, and we gave that sum's delta function a Gaussian's standard deviation of 0.4 to 0.42 meV, which is four spacings of the lower half of the modes. The modes have Bose–Einstein statistics, and the structure is frozen at every temperature. Anharmonicity, the long free paths of sound waves, any electrons' heat and a film's interfaces are left out.", "known_error": "It usually reads low, and it failed its check on changes. For about 35 chalcogenide glasses and films at room temperature, it gave a median of about 0.75 of the measured value, and 0.6 to 1.15 for eight in ten. Most bulk selenides read about 0.7, as did Ge₂Sb₂Te₅, the best-measured film, while one laboratory's films and two Te-rich glasses mostly read high. It followed the changes among bulk Ge–Ga–Se glasses, but among like tellurides it did worse than assuming none. Other temperatures are unchecked, and many such glasses soften or crystallise below 600 K.", "numerical_tests": "In tests on about ten chalcogenide cells, another k-point moved the value at 300 K by up to 4%, and the recommended 500 eV by about 1% at most. Leaving out the Born charges' forces lowered it by 2 to 6%. VASP's force constants, with our own sum, gave 7% more in one cell. Twice the atoms moved GeSe₂'s by −1 ± 3%.", "cautions": ["Some of these results are doubtful; see the notes after them."], "at_300_k_w_per_m_k": 0.129, "its_standard_error_over_the_cells": 0.001, "by_cell_at_300_k_w_per_m_k": {"1": 0.125, "2": 0.134, "3": 0.129, "4": 0.128, "5": 0.128, "6": 0.131}, "thermal_diffusivity_at_300_k_mm2_per_s": 0.0994, "by_temperature_w_per_m_k": {"100 K": 0.121, "150 K": 0.126, "200 K": 0.128, "250 K": 0.129, "300 K": 0.129, "400 K": 0.13, "500 K": 0.13, "600 K": 0.13}, "notes_on_the_results": {"cautions": ["In cells 1, 2 and 4, some interpolated modes away from Γ are imaginary, and are left out."]}}, "minimum_thermal_conductivity": {"method": "Cahill and Pohl's formula, for comparison, with the speeds of sound from Voigt's averages of VASP's r²SCAN+rVV10 elastic constants. For those a learned potential proposed how the ions follow a strain.", "known_error": "It reads high. For about 35 chalcogenides, the value at 300 K was a median 1.3 times the measured one, and 1.1 to 2.1 for eight in ten. Such cells' Young's moduli average about 14% under the measured ones, so the speeds are probably a little low.", "longitudinal_and_transverse_speeds_km_per_s": [2.12, 1.13], "at_300_k_w_per_m_k": 0.25, "at_high_temperature_w_per_m_k": 0.25}, "thermodynamics": {"method": "Our harmonic sums over the same r²SCAN+rVV10 modes of our DFT code, at constant volume.", "known_error": "They weren't checked against measurements. They leave out anharmonicity, expansion, the glass transition and the configurational entropy.", "heat_capacity_j_per_g_k": {"100 K": 0.254, "150 K": 0.305, "200 K": 0.334, "250 K": 0.35, "300 K": 0.36, "400 K": 0.371, "500 K": 0.376, "600 K": 0.379}, "vibrational_entropy_at_300_k_j_per_k_and_mole_of_atoms": 40.7, "zero_point_energy_mev_per_atom": 30.1}, "vibrations": {"method": "Our sums over the same harmonic r²SCAN+rVV10 modes and Allen–Feldman diffusivities of our DFT code, with the cells pooled. A participation ratio is 1 where all atoms share a mode's energy equally.", "known_error": "They weren't checked against measurements. In four cells of various glasses, VASP's wavenumbers agreed within about 5 cm⁻¹ (root mean square). So small a cell describes the lowest band poorly, and overstates a localised mode's participation ratio.", "columns": ["per cent of the modes", "their mean diffusivity in mm²/s", "per cent of the conductivity at 300 K", "their mean participation ratio at Γ", "per cent of the infrared intensity at Γ, by the Born charges of every cell"], "by_wavenumber_per_cm": {"0 to 50": [19.4, 0.266, 55.4, 0.44, 2.6], "50 to 100": [22.8, 0.135, 32.8, 0.41, 9.3], "100 to 150": [14.0, 0.054, 7.9, 0.24, 10.2], "150 to 200": [7.9, 0.016, 1.3, 0.09, 9.8], "200 to 250": [11.3, 0.012, 1.3, 0.08, 23.9], "250 to 300": [8.4, 0.008, 0.6, 0.07, 11.2], "300 to 350": [7.0, 0.006, 0.4, 0.04, 19.9], "350 to 400": [6.4, 0.004, 0.2, 0.03, 8.1], "400 to 450": [1.4, 0.0, 0.0, 0.02, 1.4], "450 to 500": [1.3, 0.0, 0.0, 0.02, 2.6], "500 to 550": [0.1, 0.0, 0.0, 0.02, 0.2], "550 to 600": [0.1, 0.0, 0.0, 0.02, 0.6]}}, "dielectric_response": {"method": "Perturbation theory in r²SCAN+rVV10 by our DFT code, on one shifted k-point, with the ions' part from the harmonic modes at Γ. One soft mode can dominate that part in a cell, so these are medians over every cell.", "known_error": "These weren't checked against measurements, and defect levels in a quenched cell's gap can inflate them. In 99 chalcogenide cells the electronic constant was a median 6% above that of a method in VASP, and the static one 9%. In cell 6, the program warned that the k-points may be too few for this response.", "electronic_dielectric_constant": 6.6, "static_dielectric_constant": 8.03, "mean_born_charges_e": {"As": 1.55, "S": -0.4, "Se": -0.06}}, "run_times": ["r²SCAN+rVV10 relaxation, perturbation theory with a field and Allen–Feldman sums in our DFT code, 6 runs (100 atoms): 811 to 1,156 s each on 16 vCPUs (AMD EPYC)."]}